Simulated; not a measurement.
{"formula": "ZrVB4", "space_group": "P6/mmm", "property": "orbital make-up of the electronic states", "method": {"name": "r²SCAN, with Löwdin's projections of the states", "program": "our DFT code", "known_error": "In our tests on 61 crystals, our DFT code and VASP agreed within 0.05 eV on a centre and 1 point on a share nine times in ten, but another choice of orbitals often changes a share by 10 to 60% of itself, and typically moves a centre by 0.1 eV, or by 0.3 for an early metal's d and 0.7 for a metal's p."}, "notes": ["Our DFT code projects the states on free atoms' orbitals, made orthogonal by Löwdin's method, and our own script averages over energy, so counts and shares are approximate.", "A shell's centre is the mean energy of the middle 80% of its filled states, over all its element's atoms, and its marks are the means around their 10% and 90% points. Its count includes its share of the bonds, so a formally empty shell has one too.", "Energies are from the Fermi level, and states are counted down to −17 eV. A shell may have gaps between its marks, so its centre is a mean and needn't be a level. Weight in a distant band can pull a mark far out, and the centre too.", "Densities of states are of both spins, and are converged to about 5%, except beside narrow peaks and in dips. Those at the Fermi level are averaged over about 0.1 eV, so beside a steep edge they take in its tail.", "The rest of the states lies in shells that aren't named, such as most elements' outer s, or in no orbital, as between the atoms. Most metals' empty p shells aren't projected on, so their neighbours' counts and shares take in part of that weight."], "structure": {"cell": {"a": 3.076, "c": 6.583}, "sites": [["Zr", "1a", 0, 0, 0], ["V", "1b", 0, 0, 0.5], ["B", "4h", "1/3", "2/3", 0.2731]], "relaxed_in": "r²SCAN", "starting_structure": "a calculated one from the Open Quantum Materials Database"}, "values": {"filled_shells": {"Zr 4d": {"electrons_per_atom": 3.0, "centre_eV": -3.98, "lower_mark_eV": -9.6, "upper_mark_eV": -1.3}, "V 3d": {"electrons_per_atom": 3.9, "centre_eV": -3.34, "lower_mark_eV": -7.8, "upper_mark_eV": -0.5}, "B 2p": {"electrons_per_atom": 2.5, "centre_eV": -5.62, "lower_mark_eV": -10.3, "upper_mark_eV": -2.9}}, "states_at_the_fermi_level_per_eV_per_atom": 0.3, "mean_states_per_eV_per_atom_in_ranges_from_the_fermi_level": {"−1.5 to 0 eV": 0.16, "−0.3 to 0 eV": 0.26, "0 to 0.3 eV": 0.38, "0 to 1.5 eV": 0.56}, "shares_at_the_fermi_level_percent": {"V 3d": 61, "Zr 4d": 19, "B 2p": 18, "the rest": 3}, "states_at_the_fermi_level_per_eV_per_atom_of_its_element": {"Zr 4d": 0.34, "V 3d": 1.1, "B 2p": 0.081}}, "ground_state": {"method": "r²SCAN", "program": "our DFT code", "energy_above_hull_meV_per_atom": 46, "magnetic_order": "none"}, "notes_on_the_results": {"notes": ["Within 1.5 eV of the Fermi level the density of states, per eV and atom and averaged over about 0.1 eV, is highest (0.89) at +1.20 eV. It stays above half of that from +0.28 to +1.38 eV. Within 1.5 eV of the Fermi level it is lowest (0.082) at −1.05 eV."]}, "run_times": {"this_property": ["Our DFT code, r²SCAN single point with density of states (6 atoms, 1,014 k-points, 6,250-point k-mesh for the density of states): 14 s on 4 vCPUs (AMD EPYC)."]}}